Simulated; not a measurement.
{"series": "A molecule parts over two of the surface's atoms (the proton's relay: none; the surface: bare ZrN(100); the atoms to which its halves are drawn: Zr and N)", "what_changes": "the etchant", "about": "These values are gathered from the members' own records, and the series may have further members that aren't given here. A pair of members is compared in the methods that have both. The methods disagree on it if two put it in opposite orders, each by more than any stated margin, and it's otherwise too close to tell if one is within that margin. Signs are counted likewise. A percentage is null where the mean size is within the margin. Agreement between methods doesn't show that they're right.", "quantities": [{"quantity": "the largest rise on the whole way from the reactants to the products, any desorption included, in eV", "methods_and_checks": ["Plane-wave PAW DFT on slabs in the DFT code, with no zero-point terms. A learned potential proposed the structures, r²SCAN+rVV10 converged them, and any other method is a single point on those. This sort of step hasn't been checked against measurements. Where 17 saddles from the same search were set against experiments, mostly for small molecules on silicon and metals, r²SCAN+rVV10's energy from the gas was off by 0.38 eV on average (70% of their mean size), and too low in 16. In a related check of 14 measured bonds of H, O, Cl and I atoms to metals, r²SCAN+rVV10 overbound by a mean 12% (28% in the four with a halogen), where RPBE erred by 5%. RPBE has no dispersion term, so can put a state that dispersion binds, as it does a large adsorbed molecule, far too high. The methods' agreement is therefore also counted without it."], "members": [{"member": "HBr", "note": "No saddle was found. Its own record lists a doubt.", "r²SCAN+rVV10": 0.0}, {"member": "HCl", "note": "No saddle was found. Its own record lists a doubt.", "r²SCAN+rVV10": 0.0}, {"member": "HF", "note": "No saddle was found. Its own record lists a doubt.", "r²SCAN+rVV10": 0.0}]}, {"quantity": "the reaction energy, in eV", "methods_and_checks": ["Plane-wave PAW DFT on slabs in the DFT code, with no zero-point terms. A learned potential proposed the structures, r²SCAN+rVV10 converged them, and any other method is a single point on those. This sort of step hasn't been checked against measurements. Where 17 saddles from the same search were set against experiments, mostly for small molecules on silicon and metals, r²SCAN+rVV10's energy from the gas was off by 0.38 eV on average (70% of their mean size), and too low in 16. In a related check of 14 measured bonds of H, O, Cl and I atoms to metals, r²SCAN+rVV10 overbound by a mean 12% (28% in the four with a halogen), where RPBE erred by 5%. RPBE has no dispersion term, so can put a state that dispersion binds, as it does a large adsorbed molecule, far too high. The methods' agreement is therefore also counted without it."], "members": [{"member": "HBr", "note": "Its own record lists a doubt. Its path ends as Br (on 1 Zr) + H (on 1 N).", "r²SCAN+rVV10": -2.1, "rev-vdW-DF2": -1.8, "RPBE": -1.39}, {"member": "HCl", "note": "Its own record lists a doubt. Its path ends as Cl (on 1 Zr) + H (on 1 N).", "r²SCAN+rVV10": -1.95, "rev-vdW-DF2": -1.68, "RPBE": -1.29}, {"member": "HF", "note": "Its own record lists a doubt. Its path ends as F (on 1 Zr) + H (on 1 N).", "r²SCAN+rVV10": -1.76, "rev-vdW-DF2": -1.52, "RPBE": -1.21}], "agreement": {"margin": 0.03, "all methods but RPBE": {"on_each_member's_sign": {"agree": 3, "disagree": 0}, "on_each_pair's_order": {"agree": 3, "disagree": 0}}, "all methods": {"on_each_member's_sign": {"agree": 3, "disagree": 0}, "on_each_pair's_order": {"agree": 3, "disagree": 0}}, "rev-vdW-DF2 against r²SCAN+rVV10": {"on_each_member's_sign": {"agree": 3, "disagree": 0}, "on_each_pair's_order": {"agree": 3, "disagree": 0}, "mean_difference": 0.27, "mean_absolute_difference_as_percent_of_the_mean_size": 13.9, "mean_absolute_difference_in_changes_between_members_as_percent_of_their_mean_size": 17.6}, "RPBE against r²SCAN+rVV10": {"on_each_member's_sign": {"agree": 3, "disagree": 0}, "on_each_pair's_order": {"agree": 3, "disagree": 0}, "mean_difference": 0.64, "mean_absolute_difference_as_percent_of_the_mean_size": 33.0, "mean_absolute_difference_in_changes_between_members_as_percent_of_their_mean_size": 47.1}}}]}